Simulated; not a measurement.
{"material": "NbPtSi on c-BN(001)", "family": "contacts to nitride semiconductors", "design": {"semiconductor": "c-BN", "face": "(001)", "contact": "NbPtSi"}, "name": "NbPtSi on c-BN(001)", "semiconductor": "c-BN", "semiconductor_face": "(001)", "contact": "NbPtSi", "contact_structure": "relaxed from COD 1522281", "contact_space_group": "Pnma", "spin": "none, so any magnetic order is left out", "terminating_element": null, "segregated_element": null, "method": "Periodic cells of alternating semiconductor and contact, each with two interfaces and its own orientation of the contact, which takes the strain. The learned potential PET-MAD chose each cell's endings and arrangement. Our DFT code then relaxed all but the semiconductor's middle in r²SCAN (PAW, 480 eV). A barrier joins r²SCAN's Fermi level to the bulk's HSE06 band edges through the electrostatic potential in that middle, with spin–orbit coupling in the valence edge. It and the interface energy are means of the cell's two interfaces. The interface energy is against the bulk semiconductor and the strained contact, whose strain energy is the learned potential's, at the chemical potentials given, which are in the middle of any range that is left free, and against the pure element for any added atoms. That with no reservoir has each cell at the potentials that favour it least, of those that the two crystals allow. A relaxation has settled once its forces are under 0.12 eV/Å and the next step promises under 0.03 eV, or once they are under 0.35 eV/Å and two steps have gained under 0.03 eV.", "check_against_measurements": {"summary": "This method failed its comparison with measurements on such contacts. Against published electron barriers of 13 contacts on GaN and AlN, it was 1.16 eV off (root mean square), though studies of n-type and p-type layers differ by more than that among themselves. Within one study, the difference between two contacts was 1.00 eV off, which is worse than the 0.42 eV of predicting none. AlGaN₂, BN, most compounds and interface energies are unchecked. That comparison came before the search was made to favour stoichiometric faces, and a rerun of most of its cases was still worse than predicting none. The calculated gaps of GaN and AlN are 3.15 and 5.61 eV, against a measured 3.43 (Liu et al., MRS Proceedings) and 6.02 (Physical Review B 82, 075208, 2010). So these values are this method's, and aren't known to be a real contact's.", "properties": {}}, "notes": ["every interface is clean and at 0 K; the search lets the outer 3 to 4 Å of each crystal mix, which for a reactive metal can take up most or all of the contact, as that may be only 11 Å thick", "the search is short and can miss the lowest arrangement, and the barriers have no image lowering or band bending", "the k-mesh is shifted to leave out the zone's centre, so states at a band's very edge aren't sampled; a negative barrier means that the Fermi level lies in the band, and its size is rough", "VASP supplied the band edges' small steps from the k-mesh to the true extrema, and the spin–orbit shift", "in choosing the cells, any more or less N than a stoichiometric face has was priced at whichever end of the semiconductor's range of chemical potentials favours it least"], "electron_barrier_eV": 3.16, "hole_barrier_eV": 2.62, "hse06_band_gap_eV": 5.78, "interface_energy_J_per_m2": 4.05, "interface_energy_with_no_reservoir_J_per_m2": 4.68, "values_are": "means over the cells", "cells_without_a_result": 0, "barrier_standard_error_eV": 0.31, "barrier_standard_error_is": "from these cells' scatter", "chemical_potentials_against_the_elements_eV": {"B": -1.32, "N": -1.32, "Nb": -0.86, "Pt": -0.86, "Si": -0.86}, "cells": [{"contact_face": "(110)", "contact_strains_percent": [-2.1, -3.7], "area_angstrom2": 52.2, "formula": "B69N68Nb14Pt14Si15", "electron_barrier_eV": 3.47, "hole_barrier_eV": 2.31, "interface_energy_J_per_m2": 3.98, "rough_electron_barriers_at_the_semiconductors_upper_and_lower_faces_from_the_field_in_its_middle_eV": [3.7, 3.25], "k_mesh": [4, 4, 1], "largest_force_eV_per_angstrom": 0.24, "relaxation_settled": true, "thickest_mixed_layer_angstrom": 0.0, "contact_atoms": 43, "contact_atoms_over_3.6_angstrom_from_the_semiconductors": 24, "structure_from_the_learned_potential": {"lattice_angstrom": [[5.11, 5.11, 0.0], [-5.11, 5.11, 0.0], [-0.333, 0.687, 28.391]], "species": ["Nb", "Nb", "Pt", "Si", "Si", "Pt", "Nb", "Nb", "Pt", "Pt", "Si", "Si", "N", "N", "N", "N", "B", "B", "B", "B", "B", "B", "B", "B", "N", "N", "N", "N", "N", "N", "N", "N", "B", "B", "B", "B", "B", "B", "B", "B", "N", "N", "N", "N", "N", "N", "N", "N", "B", "B", "B", "B", "B", "B", "B", "B", "N", "N", "N", "N", "N", "N", "N", "N", "B", "B", "B", "B", "B", "B", "B", "B", "N", "N", "N", "N", "N", "N", "N", "N", "B", "B", "B", "B", "B", "B", "B", "B", "N", "N", "N", "N", "N", "N", "N", "N", "B", "B", "B", "B", "B", "B", "B", "B", "N", "N", "N", "N", "N", "N", "N", "N", "B", "B", "B", "B", "B", "B", "B", "B", "N", "N", "N", "N", "N", "N", "N", "N", "B", "B", "B", "B", "B", "B", "B", "B", "N", "N", "N", "N", "N", "N", "N", "N", "B", "B", "B", "B", "B", "Si", "Nb", "Nb", "Si", "Pt", "Si", "Pt", "Nb", "Nb", "Pt", "Si", "Si", "Pt", "Nb", "Nb", "Pt", "Si", "Si", "Pt", "Nb", "Nb", "Pt", "Si", "Si", "Pt", "Nb", "Nb", "Pt", "Si", "Si", "Pt"], "cartesian_positions_angstrom": [[0.618, 2.702, -11.89], [0.34, 7.935, -11.557], [-3.092, 5.248, -11.343], [2.062, 5.818, -10.822], [-2.212, 7.329, -10.774], [-2.097, 2.83, -10.614], [-0.249, 5.388, -9.95], [-0.204, 0.576, -9.808], [1.165, 2.923, -8.932], [-1.029, 7.99, -8.866], [1.319, 8.371, -8.812], [-1.182, 3.15, -8.583], [1.202, 5.065, -8.156], [-3.871, 4.947, -8.144], [3.856, 5.045, -8.129], [-1.277, 4.904, -8.076], [2.52, 5.122, -7.368], [-2.581, 5.106, -7.294], [2.57, 2.583, -7.229], [0.004, 5.085, -7.228], [0.0, 10.184, -7.23], [-2.571, 2.59, -7.145], [0.077, 2.562, -7.086], [-0.037, 7.667, -7.066], [-2.557, 6.393, -6.376], [2.552, 6.389, -6.369], [2.551, 3.846, -6.333], [-0.007, 6.382, -6.311], [0.02, 1.266, -6.325], [-2.576, 3.85, -6.266], [0.013, 3.83, -6.246], [0.006, 8.938, -6.251], [-1.294, 6.388, -5.408], [3.824, 6.38, -5.426], [1.293, 6.382, -5.414], [-3.818, 6.38, -5.403], [3.816, 3.837, -5.39], [1.297, 3.84, -5.386], [-1.286, 3.838, -5.374], [-3.824, 3.837, -5.355], [-1.289, 7.661, -4.511], [3.83, 5.117, -4.516], [-1.282, 2.543, -4.511], [1.29, 2.553, -4.514], [-1.289, 5.119, -4.503], [1.288, 5.116, -4.51], [-3.827, 5.115, -4.492], [1.276, 7.656, -4.503], [5.108, 5.115, -3.599], [0.004, 2.551, -3.605], [-2.558, 2.549, -3.6], [-2.556, 5.114, -3.588], [2.554, 2.552, -3.597], [2.556, 5.114, -3.604], [0.005, 5.115, -3.606], [0.001, 7.661, -3.602], [0.0, 1.278, -2.71], [0.0, 3.832, -2.71], [-2.555, 3.832, -2.71], [-2.555, 6.387, -2.71], [2.555, 3.832, -2.71], [2.555, 6.387, -2.71], [0.0, 6.387, -2.71], [0.0, 8.942, -2.71], [-3.832, 3.832, -1.807], [1.278, 1.278, -1.807], [3.832, 6.387, -1.807], [-1.278, 3.832, -1.807], [-1.278, 6.387, -1.807], [3.832, 3.832, -1.807], [1.278, 3.832, -1.807], [1.278, 6.387, -1.807], [-3.832, 5.11, -0.903], [1.278, 2.555, -0.903], [-1.278, 2.555, -0.903], [-1.278, 5.11, -0.903], [-1.278, 7.665, -0.903], [3.832, 5.11, -0.903], [1.278, 5.11, -0.903], [1.278, 7.665, -0.903], [-2.555, 2.555, 0.0], [-2.555, 5.11, 0.0], [5.11, 5.11, 0.0], [0.0, 2.555, 0.0], [0.0, 5.11, 0.0], [0.0, 7.665, 0.0], [2.555, 2.555, 0.0], [2.555, 5.11, 0.0], [-2.555, 3.832, 0.903], [-2.555, 6.387, 0.903], [0.0, 1.278, 0.903], [0.0, 3.832, 0.903], [0.0, 6.387, 0.903], [0.0, 8.942, 0.903], [2.555, 3.832, 0.903], [2.555, 6.387, 0.903], [3.832, 6.387, 1.807], [-1.278, 3.832, 1.807], [-3.832, 3.832, 1.807], [1.278, 1.278, 1.807], [1.278, 3.832, 1.807], [1.278, 6.387, 1.807], [-1.278, 6.387, 1.807], [3.832, 3.832, 1.807], [-1.278, 2.555, 2.71], [-1.278, 5.11, 2.71], [-3.832, 5.11, 2.71], [1.278, 2.555, 2.71], [1.278, 5.11, 2.71], [1.278, 7.665, 2.71], [-1.278, 7.665, 2.71], [3.832, 5.11, 2.71], [5.107, 5.104, 3.608], [0.002, 2.55, 3.6], [2.556, 7.663, 3.613], [-2.553, 5.108, 3.612], [2.556, 2.556, 3.61], [2.555, 5.101, 3.6], [0.004, 5.101, 3.602], [-0.001, 7.67, 3.604], [-0.009, 6.387, 4.485], [0.002, 1.275, 4.497], [-2.556, 6.388, 4.505], [2.554, 6.378, 4.502], [2.56, 3.834, 4.516], [-2.559, 3.826, 4.526], [-0.002, 3.819, 4.517], [0.007, 8.94, 4.529], [1.249, 6.364, 5.381], [-1.257, 1.258, 5.391], [-1.265, 6.367, 5.388], [-3.842, 6.377, 5.395], [1.284, 3.844, 5.42], [-1.29, 3.846, 5.424], [3.841, 3.855, 5.428], [-3.827, 3.866, 5.441], [1.235, 5.118, 6.278], [1.281, 2.534, 6.3], [3.898, 5.13, 6.304], [-1.317, 5.112, 6.311], [-1.279, 7.643, 6.327], [1.266, 7.649, 6.339], [-1.282, 2.545, 6.34], [-3.801, 5.139, 6.346], [0.001, 2.556, 7.123], [-0.015, 7.601, 7.152], [-2.542, 5.403, 7.142], [-2.556, 7.426, 7.215], [2.55, 7.532, 7.237], [2.546, 5.355, 7.387], [-0.064, 5.0, 8.09], [0.044, 0.055, 8.163], [-2.888, 3.703, 8.818], [2.549, 3.658, 8.909], [0.42, 2.556, 9.024], [-0.02, 7.733, 9.226], [-2.469, 6.152, 9.469], [2.471, 6.391, 9.705], [-1.122, 3.729, 10.433], [0.088, 5.768, 10.699], [3.925, 4.293, 10.746], [0.046, 1.182, 10.935], [1.542, 3.683, 11.59], [-3.731, 3.813, 11.549], [-1.074, 7.395, 12.096], [-1.658, 2.356, 12.348], [-3.094, 6.194, 12.352], [1.43, 6.296, 12.673], [-1.026, 4.736, 13.217], [3.856, 4.93, 13.358], [0.296, 2.241, 13.77], [0.24, 7.974, 14.083], [1.446, 4.344, 14.184], [-3.69, 4.894, 14.368], [-2.176, 7.394, 14.867], [-2.332, 2.452, 14.991], [0.314, 6.087, 15.577], [-0.307, 0.96, 15.779], [-1.707, 4.862, 15.831], [2.795, 4.891, 16.154]]}, "structure_relaxed_in_r2scan": {"lattice_angstrom": [[5.11, 5.11, 0.0], [-5.11, 5.11, 0.0], [-0.414, 0.713, 28.421]], "species": ["Nb", "Nb", "Pt", "Si", "Si", "Pt", "Nb", "Nb", "Pt", "Pt", "Si", "Si", "N", "N", "N", "N", "B", "B", "B", "B", "B", "B", "B", "B", "N", "N", "N", "N", "N", "N", "N", "N", "B", "B", "B", "B", "B", "B", "B", "B", "N", "N", "N", "N", "N", "N", "N", "N", "B", "B", "B", "B", "B", "B", "B", "B", "N", "N", "N", "N", "N", "N", "N", "N", "B", "B", "B", "B", "B", "B", "B", "B", "N", "N", "N", "N", "N", "N", "N", "N", "B", "B", "B", "B", "B", "B", "B", "B", "N", "N", "N", "N", "N", "N", "N", "N", "B", "B", "B", "B", "B", "B", "B", "B", "N", "N", "N", "N", "N", "N", "N", "N", "B", "B", "B", "B", "B", "B", "B", "B", "N", "N", "N", "N", "N", "N", "N", "N", "B", "B", "B", "B", "B", "B", "B", "B", "N", "N", "N", "N", "N", "N", "N", "N", "B", "B", "B", "B", "B", "Si", "Nb", "Nb", "Si", "Pt", "Si", "Pt", "Nb", "Nb", "Pt", "Si", "Si", "Pt", "Nb", "Nb", "Pt", "Si", "Si", "Pt", "Nb", "Nb", "Pt", "Si", "Si", "Pt", "Nb", "Nb", "Pt", "Si", "Si", "Pt"], "cartesian_positions_angstrom": [[0.625, 2.718, -12.071], [0.383, 7.979, -11.563], [-3.08, 5.296, -11.403], [2.083, 5.885, -10.9], [-2.254, 7.434, -10.834], [-2.031, 2.896, -10.673], [-0.184, 5.456, -9.917], [-0.149, 0.625, -9.758], [1.119, 2.795, -8.969], [-0.996, 7.94, -8.928], [1.335, 8.389, -8.876], [-1.2, 3.189, -8.604], [1.191, 5.094, -8.186], [-3.868, 4.947, -8.15], [3.854, 5.096, -8.167], [-1.254, 4.917, -8.09], [2.514, 5.13, -7.399], [-2.563, 5.121, -7.31], [2.596, 2.585, -7.263], [0.017, 5.082, -7.242], [-0.009, 10.179, -7.248], [-2.532, 2.61, -7.13], [0.02, 2.558, -7.086], [-0.05, 7.668, -7.096], [-2.555, 6.406, -6.391], [2.554, 6.407, -6.37], [2.557, 3.84, -6.361], [0.003, 6.387, -6.322], [0.006, 1.267, -6.327], [-2.563, 3.863, -6.273], [0.009, 3.826, -6.253], [0.005, 8.934, -6.276], [-1.29, 6.394, -5.428], [3.824, 6.379, -5.424], [1.29, 6.384, -5.43], [-3.818, 6.392, -5.431], [3.818, 3.838, -5.417], [1.3, 3.837, -5.417], [-1.28, 3.84, -5.38], [-3.827, 3.841, -5.384], [-1.29, 7.666, -4.517], [3.828, 5.111, -4.516], [-1.281, 2.547, -4.506], [1.291, 2.556, -4.52], [-1.279, 5.125, -4.513], [1.284, 5.116, -4.52], [-3.826, 5.124, -4.514], [1.279, 7.66, -4.513], [5.115, 5.115, -3.612], [0.006, 2.551, -3.614], [-2.559, 2.549, -3.607], [-2.554, 5.116, -3.607], [2.553, 2.551, -3.61], [2.552, 5.112, -3.613], [0.002, 5.114, -3.612], [0.001, 7.662, -3.614], [0.0, 1.278, -2.71], [0.0, 3.832, -2.71], [-2.555, 3.832, -2.71], [-2.555, 6.387, -2.71], [2.555, 3.832, -2.71], [2.555, 6.387, -2.71], [0.0, 6.387, -2.71], [0.0, 8.942, -2.71], [-3.832, 3.832, -1.807], [1.278, 1.278, -1.807], [3.832, 6.387, -1.807], [-1.278, 3.832, -1.807], [-1.278, 6.387, -1.807], [3.832, 3.832, -1.807], [1.278, 3.832, -1.807], [1.278, 6.387, -1.807], [-3.832, 5.11, -0.903], [1.278, 2.555, -0.903], [-1.278, 2.555, -0.903], [-1.278, 5.11, -0.903], [-1.278, 7.665, -0.903], [3.832, 5.11, -0.903], [1.278, 5.11, -0.903], [1.278, 7.665, -0.903], [-2.555, 2.555, 0.0], [-2.555, 5.11, 0.0], [5.11, 5.11, 0.0], [0.0, 2.555, 0.0], [0.0, 5.11, 0.0], [0.0, 7.665, 0.0], [2.555, 2.555, 0.0], [2.555, 5.11, 0.0], [-2.555, 3.832, 0.903], [-2.555, 6.387, 0.903], [0.0, 1.278, 0.903], [0.0, 3.832, 0.903], [0.0, 6.387, 0.903], [0.0, 8.942, 0.903], [2.555, 3.832, 0.903], [2.555, 6.387, 0.903], [3.832, 6.387, 1.807], [-1.278, 3.832, 1.807], [-3.832, 3.832, 1.807], [1.278, 1.278, 1.807], [1.278, 3.832, 1.807], [1.278, 6.387, 1.807], [-1.278, 6.387, 1.807], [3.832, 3.832, 1.807], [-1.278, 2.555, 2.71], [-1.278, 5.11, 2.71], [-3.832, 5.11, 2.71], [1.278, 2.555, 2.71], [1.278, 5.11, 2.71], [1.278, 7.665, 2.71], [-1.278, 7.665, 2.71], [3.832, 5.11, 2.71], [5.111, 5.109, 3.614], [-0.001, 2.559, 3.612], [2.554, 7.664, 3.615], [-2.558, 5.111, 3.613], [2.558, 2.559, 3.615], [2.558, 5.109, 3.614], [-0.002, 5.104, 3.61], [-0.001, 7.673, 3.613], [-0.006, 6.389, 4.496], [0.008, 1.28, 4.505], [-2.549, 6.388, 4.504], [2.557, 6.389, 4.506], [2.562, 3.835, 4.525], [-2.566, 3.832, 4.524], [-0.011, 3.831, 4.523], [0.003, 8.947, 4.536], [1.255, 6.366, 5.392], [-1.255, 1.274, 5.399], [-1.267, 6.369, 5.404], [-3.836, 6.374, 5.405], [1.279, 3.846, 5.426], [-1.298, 3.858, 5.437], [3.845, 3.845, 5.448], [-3.836, 3.85, 5.456], [1.252, 5.12, 6.277], [1.285, 2.53, 6.299], [3.879, 5.145, 6.307], [-1.324, 5.124, 6.329], [-1.273, 7.636, 6.335], [1.259, 7.641, 6.344], [-1.29, 2.555, 6.33], [-3.794, 5.132, 6.356], [-0.002, 2.582, 7.115], [-0.01, 7.435, 7.173], [-2.543, 5.361, 7.163], [-2.555, 7.48, 7.204], [2.543, 7.562, 7.232], [2.538, 5.394, 7.387], [-0.048, 5.02, 8.105], [0.018, 0.049, 8.131], [-2.893, 3.742, 8.815], [2.541, 3.682, 8.917], [0.401, 2.562, 9.01], [-0.036, 7.801, 9.267], [-2.475, 6.178, 9.493], [2.461, 6.403, 9.706], [-1.131, 3.748, 10.448], [0.084, 5.775, 10.673], [3.926, 4.308, 10.742], [0.011, 1.214, 10.965], [1.523, 3.688, 11.571], [-3.744, 3.84, 11.602], [-1.095, 7.378, 12.049], [-1.701, 2.363, 12.328], [-3.122, 6.224, 12.384], [1.394, 6.31, 12.646], [-1.08, 4.761, 13.236], [3.807, 4.924, 13.338], [0.239, 2.255, 13.726], [0.202, 7.99, 14.041], [1.378, 4.41, 14.179], [-3.756, 4.918, 14.374], [-2.25, 7.468, 14.856], [-2.386, 2.51, 14.979], [0.23, 6.163, 15.583], [-0.363, 0.985, 15.75], [-1.777, 4.945, 15.835], [2.743, 4.99, 16.124]]}}, {"contact_face": "(100)", "contact_strains_percent": [-2.1, -5.4], "area_angstrom2": 52.2, "formula": "B72N72Nb20Pt18Si16", "electron_barrier_eV": 2.85, "hole_barrier_eV": 2.93, "interface_energy_J_per_m2": 4.12, "rough_electron_barriers_at_the_semiconductors_upper_and_lower_faces_from_the_field_in_its_middle_eV": [2.52, 3.17], "k_mesh": [4, 4, 1], "largest_force_eV_per_angstrom": 0.165, "relaxation_settled": true, "thickest_mixed_layer_angstrom": 0.0, "contact_atoms": 54, "contact_atoms_over_3.6_angstrom_from_the_semiconductors": 34, "structure_from_the_learned_potential": {"lattice_angstrom": [[5.11, 5.11, 0.0], [-5.11, 5.11, 0.0], [2.816, 2.375, 32.737]], "species": ["Si", "Si", "Si", "Si", "Pt", "Pt", "Nb", "Nb", "Nb", "Nb", "Pt", "Pt", "N", "N", "N", "N", "B", "B", "B", "B", "B", "B", "B", "B", "N", "N", "N", "N", "N", "N", "N", "N", "B", "B", "B", "B", "B", "B", "B", "B", "N", "N", "N", "N", "N", "N", "N", "N", "B", "B", "B", "B", "B", "B", "B", "B", "N", "N", "N", "N", "N", "N", "N", "N", "B", "B", "B", "B", "B", "B", "B", "B", "N", "N", "N", "N", "N", "N", "N", "N", "B", "B", "B", "B", "B", "B", "B", "B", "N", "N", "N", "N", "N", "N", "N", "N", "B", "B", "B", "B", "B", "B", "B", "B", "N", "N", "N", "N", "N", "N", "N", "N", "B", "B", "B", "B", "B", "B", "B", "B", "N", "N", "N", "N", "N", "N", "N", "N", "B", "B", "B", "B", "B", "B", "B", "B", "N", "N", "N", "N", "N", "N", "N", "N", "B", "B", "B", "B", "B", "B", "B", "B", "N", "N", "N", "N", "Pt", "Nb", "Nb", "Nb", "Nb", "Pt", "Si", "Si", "Si", "Si", "Pt", "Pt", "Nb", "Nb", "Nb", "Nb", "Pt", "Pt", "Si", "Si", "Si", "Si", "Pt", "Pt", "Nb", "Nb", "Nb", "Nb", "Pt", "Pt", "Si", "Si", "Si", "Si", "Pt", "Pt", "Nb", "Nb", "Nb", "Nb", "Pt", "Pt"], "cartesian_positions_angstrom": [[2.186, 4.93, -11.613], [-0.256, 7.432, -11.443], [-1.611, 3.65, -11.336], [0.886, 1.036, -11.25], [-1.938, 5.93, -10.933], [0.661, 3.322, -10.734], [1.29, 8.853, -9.93], [-1.389, 1.438, -9.891], [3.242, 3.405, -9.616], [0.982, 5.91, -9.373], [-1.205, 4.472, -8.841], [-3.856, 6.292, -8.705], [2.839, 5.156, -8.593], [1.274, 7.655, -8.125], [-1.298, 2.548, -8.03], [-1.241, 7.717, -8.013], [0.031, 7.672, -7.25], [2.523, 7.659, -7.231], [-2.512, 5.119, -7.232], [2.271, 5.135, -7.236], [-2.476, 7.611, -7.206], [0.189, 5.097, -7.192], [-0.092, 2.49, -7.186], [-4.865, 5.196, -7.134], [0.015, 9.006, -6.373], [2.495, 3.823, -6.364], [-2.573, 3.843, -6.323], [0.039, 3.806, -6.326], [2.518, 6.385, -6.313], [0.001, 6.391, -6.301], [-2.524, 6.367, -6.299], [-0.022, 1.266, -6.27], [3.817, 3.859, -5.448], [1.28, 3.813, -5.402], [-1.276, 3.837, -5.42], [-3.82, 3.846, -5.403], [3.792, 6.372, -5.396], [-1.251, 6.384, -5.394], [1.271, 6.395, -5.388], [-3.813, 6.387, -5.37], [-1.274, 7.68, -4.533], [3.818, 5.105, -4.516], [-1.269, 5.104, -4.512], [-1.291, 2.558, -4.521], [1.271, 7.681, -4.512], [1.274, 5.1, -4.506], [1.287, 2.55, -4.505], [-3.828, 5.11, -4.504], [5.107, 5.104, -3.6], [-0.002, 2.558, -3.606], [-2.562, 2.561, -3.603], [-2.547, 5.104, -3.598], [2.565, 2.564, -3.605], [2.545, 5.102, -3.6], [0.004, 5.106, -3.602], [-0.002, 7.674, -3.611], [0.0, 1.278, -2.71], [0.0, 3.832, -2.71], [-2.555, 3.832, -2.71], [-2.555, 6.387, -2.71], [2.555, 3.832, -2.71], [2.555, 6.387, -2.71], [0.0, 6.387, -2.71], [0.0, 8.942, -2.71], [-3.832, 3.832, -1.807], [1.278, 1.278, -1.807], [3.832, 6.387, -1.807], [-1.278, 3.832, -1.807], [-1.278, 6.387, -1.807], [3.832, 3.832, -1.807], [1.278, 3.832, -1.807], [1.278, 6.387, -1.807], [-3.832, 5.11, -0.903], [1.278, 2.555, -0.903], [-1.278, 2.555, -0.903], [-1.278, 5.11, -0.903], [-1.278, 7.665, -0.903], [3.832, 5.11, -0.903], [1.278, 5.11, -0.903], [1.278, 7.665, -0.903], [-2.555, 2.555, 0.0], [-2.555, 5.11, 0.0], [5.11, 5.11, 0.0], [0.0, 2.555, 0.0], [0.0, 5.11, 0.0], [0.0, 7.665, 0.0], [2.555, 2.555, 0.0], [2.555, 5.11, 0.0], [-2.555, 3.832, 0.903], [-2.555, 6.387, 0.903], [0.0, 1.278, 0.903], [0.0, 3.832, 0.903], [0.0, 6.387, 0.903], [0.0, 8.942, 0.903], [2.555, 3.832, 0.903], [2.555, 6.387, 0.903], [3.832, 6.387, 1.807], [-1.278, 3.832, 1.807], [-3.832, 3.832, 1.807], [1.278, 1.278, 1.807], [1.278, 3.832, 1.807], [1.278, 6.387, 1.807], [-1.278, 6.387, 1.807], [3.832, 3.832, 1.807], [-1.278, 2.555, 2.71], [-1.278, 5.11, 2.71], [-3.832, 5.11, 2.71], [1.278, 2.555, 2.71], [1.278, 5.11, 2.71], [1.278, 7.665, 2.71], [-1.278, 7.665, 2.71], [3.832, 5.11, 2.71], [5.108, 5.12, 3.609], [-0.0, 2.549, 3.602], [2.559, 7.669, 3.598], [-2.552, 5.1, 3.598], [2.555, 2.55, 3.602], [2.563, 5.104, 3.597], [-0.006, 5.1, 3.6], [-0.002, 7.665, 3.607], [0.001, 3.82, 4.492], [-2.554, 6.377, 4.514], [2.564, 3.83, 4.504], [-0.01, 8.951, 4.509], [-2.556, 3.832, 4.505], [2.56, 6.382, 4.513], [-0.002, 6.382, 4.524], [0.005, 1.279, 4.536], [1.277, 3.826, 5.373], [1.299, 6.365, 5.386], [1.262, 8.956, 5.376], [-1.308, 6.352, 5.411], [-1.264, 3.821, 5.383], [1.311, 1.289, 5.423], [-1.274, 8.969, 5.399], [3.82, 6.417, 5.421], [1.278, 5.099, 6.274], [-1.287, 5.073, 6.306], [1.306, 2.561, 6.324], [1.274, 7.708, 6.294], [-1.276, 2.551, 6.322], [-1.281, 7.731, 6.352], [-3.836, 5.059, 6.36], [3.83, 5.106, 6.392], [0.009, 7.44, 7.009], [0.01, 0.256, 7.122], [-2.528, 4.772, 7.228], [0.006, 5.066, 7.172], [2.561, 7.907, 7.203], [2.538, 2.922, 7.229], [0.025, 2.568, 7.237], [2.493, 4.906, 7.259], [0.034, 6.396, 7.966], [0.048, 3.834, 8.062], [0.089, 1.293, 8.104], [-2.482, 5.349, 8.609], [1.971, 6.56, 8.922], [1.825, 3.807, 9.381], [-1.616, 3.601, 9.348], [-1.197, 6.619, 9.596], [-4.167, 5.716, 9.779], [-0.9, 9.032, 10.701], [3.314, 6.116, 10.82], [1.296, 8.197, 10.852], [0.214, 5.076, 11.078], [-2.811, 7.301, 11.508], [-0.063, 2.626, 11.423], [-2.262, 4.924, 11.773], [-0.27, 7.04, 12.695], [2.207, 4.588, 12.693], [0.13, 10.138, 13.009], [2.653, 7.451, 13.048], [-2.91, 7.002, 13.938], [-0.41, 4.382, 13.833], [-2.66, 4.712, 14.353], [-0.099, 2.15, 14.324], [-1.328, 8.613, 14.586], [1.148, 5.984, 14.69], [0.903, 8.276, 15.222], [3.437, 5.729, 15.24], [-1.148, 6.186, 16.026], [1.368, 3.659, 16.009], [-4.069, 5.861, 16.398], [-1.514, 3.306, 16.402], [-1.031, 8.901, 17.192], [1.534, 6.342, 17.254], [1.235, 8.614, 17.784], [3.806, 6.056, 17.78], [-2.58, 7.329, 18.022], [-0.04, 4.782, 18.025], [-2.312, 5.063, 18.604], [0.274, 2.516, 18.569], [-0.286, 7.143, 19.378], [2.352, 4.539, 19.425], [0.09, 10.047, 19.761], [2.698, 7.467, 19.768], [-2.942, 6.932, 20.676], [-0.348, 4.439, 20.555]]}, "structure_relaxed_in_r2scan": {"lattice_angstrom": [[5.11, 5.11, 0.0], [-5.11, 5.11, 0.0], [2.732, 2.348, 32.785]], "species": ["Si", "Si", "Si", "Si", "Pt", "Pt", "Nb", "Nb", "Nb", "Nb", "Pt", "Pt", "N", "N", "N", "N", "B", "B", "B", "B", "B", "B", "B", "B", "N", "N", "N", "N", "N", "N", "N", "N", "B", "B", "B", "B", "B", "B", "B", "B", "N", "N", "N", "N", "N", "N", "N", "N", "B", "B", "B", "B", "B", "B", "B", "B", "N", "N", "N", "N", "N", "N", "N", "N", "B", "B", "B", "B", "B", "B", "B", "B", "N", "N", "N", "N", "N", "N", "N", "N", "B", "B", "B", "B", "B", "B", "B", "B", "N", "N", "N", "N", "N", "N", "N", "N", "B", "B", "B", "B", "B", "B", "B", "B", "N", "N", "N", "N", "N", "N", "N", "N", "B", "B", "B", "B", "B", "B", "B", "B", "N", "N", "N", "N", "N", "N", "N", "N", "B", "B", "B", "B", "B", "B", "B", "B", "N", "N", "N", "N", "N", "N", "N", "N", "B", "B", "B", "B", "B", "B", "B", "B", "N", "N", "N", "N", "Pt", "Nb", "Nb", "Nb", "Nb", "Pt", "Si", "Si", "Si", "Si", "Pt", "Pt", "Nb", "Nb", "Nb", "Nb", "Pt", "Pt", "Si", "Si", "Si", "Si", "Pt", "Pt", "Nb", "Nb", "Nb", "Nb", "Pt", "Pt", "Si", "Si", "Si", "Si", "Pt", "Pt", "Nb", "Nb", "Nb", "Nb", "Pt", "Pt"], "cartesian_positions_angstrom": [[2.232, 4.943, -11.621], [-0.232, 7.458, -11.467], [-1.588, 3.654, -11.335], [0.938, 1.062, -11.294], [-1.891, 5.944, -10.964], [0.684, 3.333, -10.778], [1.31, 8.886, -9.884], [-1.354, 1.4, -9.852], [3.271, 3.419, -9.601], [0.99, 5.949, -9.434], [-1.206, 4.503, -8.852], [-3.856, 6.371, -8.76], [2.81, 5.161, -8.566], [1.262, 7.658, -8.133], [-1.304, 2.56, -8.047], [-1.232, 7.734, -7.996], [0.037, 7.683, -7.251], [2.52, 7.66, -7.252], [-2.527, 5.12, -7.242], [2.339, 5.127, -7.204], [-2.489, 7.614, -7.232], [0.107, 5.097, -7.205], [-0.057, 2.486, -7.235], [-4.84, 5.207, -7.16], [0.029, 9.013, -6.365], [2.502, 3.831, -6.356], [-2.573, 3.849, -6.328], [0.04, 3.806, -6.334], [2.522, 6.379, -6.316], [0.008, 6.38, -6.308], [-2.516, 6.371, -6.298], [-0.016, 1.27, -6.278], [3.827, 3.863, -5.459], [1.275, 3.815, -5.414], [-1.273, 3.832, -5.438], [-3.817, 3.85, -5.414], [3.803, 6.37, -5.409], [-1.248, 6.383, -5.411], [1.266, 6.39, -5.406], [-3.806, 6.385, -5.389], [-1.269, 7.682, -4.531], [3.822, 5.105, -4.517], [-1.264, 5.104, -4.51], [-1.283, 2.554, -4.524], [1.272, 7.677, -4.516], [1.276, 5.103, -4.508], [1.283, 2.548, -4.508], [-3.826, 5.113, -4.501], [5.108, 5.108, -3.611], [-0.001, 2.553, -3.614], [-2.557, 2.558, -3.616], [-2.546, 5.107, -3.61], [2.562, 2.56, -3.617], [2.548, 5.105, -3.613], [0.007, 5.105, -3.611], [0.001, 7.672, -3.618], [0.0, 1.278, -2.71], [0.0, 3.832, -2.71], [-2.555, 3.832, -2.71], [-2.555, 6.387, -2.71], [2.555, 3.832, -2.71], [2.555, 6.387, -2.71], [0.0, 6.387, -2.71], [0.0, 8.942, -2.71], [-3.832, 3.832, -1.807], [1.278, 1.278, -1.807], [3.832, 6.387, -1.807], [-1.278, 3.832, -1.807], [-1.278, 6.387, -1.807], [3.832, 3.832, -1.807], [1.278, 3.832, -1.807], [1.278, 6.387, -1.807], [-3.832, 5.11, -0.903], [1.278, 2.555, -0.903], [-1.278, 2.555, -0.903], [-1.278, 5.11, -0.903], [-1.278, 7.665, -0.903], [3.832, 5.11, -0.903], [1.278, 5.11, -0.903], [1.278, 7.665, -0.903], [-2.555, 2.555, 0.0], [-2.555, 5.11, 0.0], [5.11, 5.11, 0.0], [0.0, 2.555, 0.0], [0.0, 5.11, 0.0], [0.0, 7.665, 0.0], [2.555, 2.555, 0.0], [2.555, 5.11, 0.0], [-2.555, 3.832, 0.903], [-2.555, 6.387, 0.903], [0.0, 1.278, 0.903], [0.0, 3.832, 0.903], [0.0, 6.387, 0.903], [0.0, 8.942, 0.903], [2.555, 3.832, 0.903], [2.555, 6.387, 0.903], [3.832, 6.387, 1.807], [-1.278, 3.832, 1.807], [-3.832, 3.832, 1.807], [1.278, 1.278, 1.807], [1.278, 3.832, 1.807], [1.278, 6.387, 1.807], [-1.278, 6.387, 1.807], [3.832, 3.832, 1.807], [-1.278, 2.555, 2.71], [-1.278, 5.11, 2.71], [-3.832, 5.11, 2.71], [1.278, 2.555, 2.71], [1.278, 5.11, 2.71], [1.278, 7.665, 2.71], [-1.278, 7.665, 2.71], [3.832, 5.11, 2.71], [5.11, 5.118, 3.613], [0.002, 2.556, 3.611], [2.555, 7.667, 3.606], [-2.556, 5.105, 3.608], [2.558, 2.564, 3.611], [2.558, 5.108, 3.606], [-0.002, 5.106, 3.608], [-0.006, 7.667, 3.611], [0.004, 3.827, 4.501], [-2.555, 6.388, 4.519], [2.564, 3.838, 4.514], [-0.008, 8.953, 4.509], [-2.56, 3.832, 4.504], [2.558, 6.385, 4.51], [-0.009, 6.389, 4.522], [0.007, 1.279, 4.534], [1.281, 3.83, 5.402], [1.292, 6.367, 5.403], [1.26, 8.948, 5.391], [-1.309, 6.359, 5.427], [-1.268, 3.82, 5.4], [1.312, 1.296, 5.442], [-1.273, 8.963, 5.421], [3.817, 6.412, 5.43], [1.287, 5.099, 6.28], [-1.287, 5.08, 6.306], [1.314, 2.564, 6.333], [1.275, 7.707, 6.297], [-1.28, 2.549, 6.31], [-1.296, 7.718, 6.357], [-3.835, 5.054, 6.363], [3.818, 5.11, 6.379], [0.0, 7.445, 7.02], [-0.002, 0.246, 7.106], [-2.525, 4.801, 7.229], [0.011, 5.061, 7.19], [2.564, 7.877, 7.201], [2.545, 2.894, 7.278], [0.024, 2.56, 7.248], [2.492, 4.971, 7.272], [0.039, 6.391, 7.958], [0.027, 3.82, 8.07], [0.077, 1.262, 8.093], [-2.471, 5.333, 8.599], [1.965, 6.584, 8.932], [1.787, 3.801, 9.357], [-1.621, 3.615, 9.361], [-1.179, 6.632, 9.569], [-4.148, 5.711, 9.766], [-0.962, 9.033, 10.7], [3.301, 6.159, 10.84], [1.271, 8.241, 10.897], [0.211, 5.084, 11.101], [-2.816, 7.289, 11.511], [-0.055, 2.631, 11.495], [-2.251, 4.934, 11.806], [-0.309, 7.048, 12.709], [2.205, 4.599, 12.685], [0.108, 10.114, 13.022], [2.664, 7.444, 13.059], [-2.921, 6.977, 13.95], [-0.411, 4.382, 13.906], [-2.682, 4.692, 14.373], [-0.112, 2.129, 14.343], [-1.358, 8.603, 14.605], [1.142, 5.98, 14.694], [0.867, 8.256, 15.234], [3.409, 5.706, 15.268], [-1.165, 6.188, 16.069], [1.371, 3.646, 16.056], [-4.078, 5.86, 16.414], [-1.516, 3.314, 16.421], [-1.024, 8.917, 17.2], [1.533, 6.357, 17.255], [1.232, 8.622, 17.814], [3.8, 6.068, 17.792], [-2.577, 7.338, 18.062], [-0.041, 4.793, 18.074], [-2.315, 5.069, 18.628], [0.275, 2.526, 18.61], [-0.282, 7.145, 19.404], [2.336, 4.55, 19.432], [0.071, 10.062, 19.771], [2.668, 7.458, 19.782], [-2.981, 6.932, 20.683], [-0.408, 4.43, 20.604]]}}], "notes_on_the_results": {"notes": ["the search could add or remove atoms at the chemical potentials given, as if from a reservoir, and the interface energy includes what that gained; had the two crystals been their only source, with pure elements left over, the same cells would give 4.68 J/m², or less if those elements reacted in turn"]}, "run_times": ["structure search with the learned potential PET-MAD, 2 runs (180 to 198 atoms): 727 to 1,413 s each on 16 vCPUs (AMD EPYC, Intel Xeon).", "r²SCAN relaxation in our DFT code, 2 runs (180 to 198 atoms): 340 to 579 s each on 16 vCPUs (Intel Xeon).", "r²SCAN single point in our DFT code (180 atoms): 373 s on 16 vCPUs (AMD EPYC).", "r²SCAN single point in our DFT code (198 atoms): 153 s on 16 vCPUs (AMD EPYC)."]}